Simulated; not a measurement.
{"formula": "CaPd2Zn10", "space_group": "Fmmm", "property": "orbital make-up of the electronic states", "method": {"name": "r²SCAN, with Löwdin's projections of the states", "program": "our DFT code", "known_error": "In our tests on 61 crystals, our DFT code and VASP agreed within 0.05 eV on a centre and 1 point on a share nine times in ten, but another choice of orbitals often changes a share by 10 to 60% of itself, and typically moves a centre by 0.1 eV, or by 0.3 for an early metal's d and 0.7 for a metal's p."}, "notes": ["Our DFT code projects the states on free atoms' orbitals, made orthogonal by Löwdin's method, and our own script averages over energy, so counts and shares are approximate.", "A shell's centre is the mean energy of the middle 80% of its filled states, over all its element's atoms, and its marks are the means around their 10% and 90% points. Its count includes its share of the bonds, so a formally empty shell has one too.", "In our tests against measurement (in arXiv:1505.05245 and arXiv:2007.11150), r²SCAN put the d states of Zn and Cd 1.6 to 3.2 eV too high.", "Energies are from the Fermi level, and states are counted down to −12 eV, or −17 for Zn 3d. A shell may have gaps between its marks, so its centre is a mean and needn't be a level. Weight in a distant band can pull a mark far out, and the centre too.", "Densities of states are of both spins, and are converged to about 5%, except beside narrow peaks and in dips. Those at the Fermi level are averaged over about 0.1 eV, so beside a steep edge they take in its tail.", "The empty d shell of Ca is projected on for the shares, and not for the counts.", "The d shell of Ca is wide enough to take in part of the neighbours' states, so its weight at the Fermi level can be too high."], "caution": "Some of these results are doubtful; see the notes after them.", "values": {"filled_shells": {"Pd 4d": {"electrons_per_atom": 9.6, "centre_eV": -3.39, "lower_mark_eV": -5.3, "upper_mark_eV": -1.9}, "Zn 3d": {"electrons_per_atom": 10.0, "centre_eV": -7.6, "lower_mark_eV": -8.2, "upper_mark_eV": -7.1}}, "states_at_the_fermi_level_per_eV_per_atom": 0.35, "mean_states_per_eV_per_atom_in_ranges_from_the_fermi_level": {"−1.5 to 0 eV": 0.33, "−0.3 to 0 eV": 0.35, "0 to 0.3 eV": 0.36, "0 to 1.5 eV": 0.29}, "shares_at_the_fermi_level_percent": {"Ca 3d": 13, "Pd 4d": 9, "Zn 3d": 2, "the rest": 76}, "states_at_the_fermi_level_per_eV_per_atom_of_its_element": {"Ca 3d": 0.6, "Pd 4d": 0.21, "Zn 3d": 0.008}}, "structure": {"cell": {"a": 5.358, "b": 12.388, "c": 12.326}, "sites": [["Ca", "4a", 0, 0, 0], ["Pd", "8d", 0.25, 0, 0.25], ["Zn", "8e", 0.25, 0.25, 0], ["Zn", "16m", 0, 0.111, 0.3902], ["Zn", "16m", 0, 0.1728, 0.1788]], "relaxed_in": "r²SCAN", "starting_structure": "a calculated one from the Alexandria database"}, "ground_state": {"method": "r²SCAN", "program": "our DFT code", "energy_above_hull_meV_per_atom": 64, "magnetic_order": "none"}, "notes_on_the_results": {"notes": ["Within 1.5 eV of the Fermi level the density of states, per eV and atom and averaged over about 0.1 eV, is highest (0.37) at +0.15 eV. Within 1.5 eV of the Fermi level it is lowest (0.20) at +1.25 eV.", "The rest of the states lies in shells that aren't named, such as most elements' outer s, or in no orbital, as between the atoms. At the Fermi level it is so large that the named shells are a poor description. Most metals' empty p shells aren't projected on, so their neighbours' counts and shares take in part of that weight."]}, "run_times": {"this_property": ["Our DFT code, r²SCAN single point with density of states, 2 runs (13 atoms, 8×8×8 k-mesh, 15×15×15 k-mesh for the density of states): 52 to 57 s each on 16 vCPUs (AMD EPYC).", "Of these, the runs added for the analysis of the shells (methods run: r²SCAN) used 15 vCPU-minutes.", "Of these, the runs added for the analysis of the Fermi level (methods run: r²SCAN) used 14 vCPU-minutes.", "A calculation may also rest on runs that weren't added for it."]}}